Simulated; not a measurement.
{"formula": "Ga2AlSb3", "space_group": "I-4m2", "property": "point defect", "of": {"defect": "Al vacancy"}, "method": {"name": "HSE06 supercell at one k-point, with the atoms held where r²SCAN+rVV10 left them after a search in PBEsol, and corrected for its size", "program": "VASP 6.6.1, with our DFT code for the band gap and the permittivities, and pydefect 0.10.1 for the correction", "known_error": "This sort of defect wasn't checked systematically, but donors' levels deeper than 0.1 eV were 0.3 eV from measured ones on average, and anion vacancies' 0.5 eV."}, "notes": ["Charges from +1 to −3 were calculated, in a supercell of 54 atoms whose images lie 13.0 Å apart. There, at one mean-value k-point, away from Γ, VASP relaxed eleven defect structures with PBEsol, and then, with r²SCAN+rVV10, the best at each charge that the defect held. A relaxation stops, often at its first step in the second functional, once it is predicted to gain under 4 meV more in the first or 8 meV in the second, and that gain is counted. One that runs out of steps may have up to 50 meV left. The size correction (after Kumagai and Oba) uses a static permittivity of 14.3 to 14.4 by axis.", "At a charge of −1 or above, the vacancy's holes can bond the anions around it in many ways. So further starting structures brought those anions together, or moved one towards the empty site. The most promising new structures, if any, were also relaxed in r²SCAN+rVV10, and count where it finds them clearly lower. A still lower one isn't ruled out.", "The remaining notes are on the crystal's structure and ground state.", "Without spin–orbit coupling, a narrow gap in r²SCAN+rVV10 of a compound of Sb, Te, Hg or Tl can be too wide as well as too narrow.", "With spin–orbit coupling a gap in r²SCAN+rVV10 is usually too narrow, so it needn't be nearer the real one than the gap without."], "caution": "Some of these results are doubtful; see the notes after them.", "values": {"host_band_gap_eV": 1.18}, "structure": {"cell": {"a": 4.329, "c": 18.37}, "sites": [["Ga", "4e", 0, 0, 0.3328], ["Al", "2a", 0, 0, 0], ["Sb", "2c", 0, 0.5, 0.25], ["Sb", "4f", 0, 0.5, 0.584]], "relaxed_in": "r²SCAN+rVV10", "starting_structure": "a guess, made by putting other elements into another crystal's structure, and relaxing or resizing it with learned potentials"}, "ground_state": {"method": "r²SCAN+rVV10", "program": "our DFT code", "energy_above_hull_meV_per_atom": 3, "magnetic_order": "none"}, "notes_on_the_results": {"notes": ["VASP then ran HSE06 on three of the defect's structures and on the perfect cell, with the atoms held. Those are the states that were stable in r²SCAN or might become so, and the hybrid hasn't tested any other charge. The valence-band top is the perfect cell's highest level, moved by r²SCAN's step from its k-point to the true top, and the gap of 1.2 eV is HSE06's by our DFT code. These values leave out spin–orbit coupling, which narrows the ground state's gap by 0.21 eV.", "A carrier is widely spread in the hybrid. In so small a cell its exchange with itself and the size correction then make its level too deep, so that isn't settled. In our tests such acceptors came out 0.15 to 0.35 eV deeper than measured.", "A charge of +1 isn't counted, since its last carriers are probably the band's own, which only so small a cell holds near the defect.", "As the Fermi level rises through the gap, the defect's charge seems to go from +1 to −2, then −3. (+1/−2) isn't settled: at a charge of 0, a further hole may well be held like the one before it, but this method can't show by how much. The charge of +1 may not be stable at all, since the state at a charge of −1 may lie lower. (−2/−3) isn't settled, and came out 0.87 eV above the valence-band top and 0.31 eV below the conduction-band bottom.", "Counting from the valence-band top, the study from r²SCAN+rVV10's energies, in the same gap, has (+1/−2) unsettled at 0.20 eV; (−2/−3) at 0.69 eV. Not all of that study's levels are settled.", "At a charge of −3, its 4 nearest Sb (at first 2.66 Å away) move by 0.2 to 0.5 Å inwards. At a charge of −2, with one unpaired electron and 58% of the atoms' spin on three Sb, its 4 nearest Sb (at first 2.66 Å away) move by 0.2 to 0.5 Å inwards. At a charge of +1, one Sb atom nearby moves 2.1 Å, into the empty site, and then has 3 Sb at 2.90 to 2.93 Å and 1 Ga at 3.36 Å.", "At a charge of −2 a carrier has a wide orbital, which in so small a cell gains up to 0.08 eV too much by exchange with itself, so it may be bound that much less.", "These further numbers aren't settled. By HSE06's own states, at +1, −2 and −3, (+1/−2) lies 0.33 eV above the valence-band top. The energy of so spread a hole depends on the cell. At its one k-point, the perfect crystal's highest filled level lies 0.13 eV below the valence-band top, and the hole gains up to 0.08 eV by exchange with itself.", "At a charge of +1 it has in effect become Sb on Al's site beside a vacancy of Sb. No barrier to that change was calculated, so a plain vacancy may persist, with other levels. Only the nearest neighbours are listed, so longer bonds may be left out."]}, "run_times": {"this_property": ["Our DFT code, r²SCAN single point, 2 runs (6 atoms): 6 s (64 k-points) and 9 s (243 k-points) on 4 vCPUs (AMD EPYC).", "Our DFT code, r²SCAN single point with band energies, 3 runs (6 atoms, 147 k-points): from 7 s (bands at 4 k-points) to 14 s (bands at 92 k-points) on 4 vCPUs (AMD EPYC), summing to 29 s.", "Our DFT code, HSE06 single point with band energies (6 atoms, 147 k-points, bands at 3 k-points): 72 s on 16 vCPUs (AMD EPYC).", "Our DFT code, r²SCAN DFPT Γ-point phonons, permittivity and Born charges with their ground state (6 atoms, 147 k-points, 1,176-point k-mesh for the density and further k-points of its own for the field's response): 53 s on 16 vCPUs (AMD EPYC).", "pydefect, finite-size charge corrections, 16 runs: 2 s each on 4 vCPUs, summing to 32 s.", "Its runs, timed or not, include those on the perfect crystal, and the semilocal search for the defect's structures."]}}